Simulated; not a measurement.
{"formula": "Cu2ZnGaS4", "space_group": "I-42m", "property": "electric field gradients and quadrupole couplings", "method": {"name": "r²SCAN", "program": "dft", "known_error": "In our tests on 74 crystals, 83 quadrupole couplings of various elements lay typically 10% from the measured ones, and within 25% four times in five, though small ones can be far off."}, "notes": ["The gradients are for atoms at rest. Vzz is the tensor's principal value of largest size. A coupling is the size of eQVzz/h, for the isotope's tabulated quadrupole moment Q (Stone, IAEA, INDC(NDS)-0833, 2021)."], "caution": "Some of these results are doubtful; see the notes after them.", "structure": {"cell": {"a": 5.257, "c": 10.722}, "sites": [["Cu", "4d", 0, 0.5, 0.25], ["Zn", "2a", 0, 0, 0], ["Ga", "2b", 0, 0, 0.5], ["S", "8i", 0.2469, 0.2469, 0.3724]], "relaxed_in": "r²SCAN", "starting_structure": "a calculated one from the Alexandria database"}, "values": {"sites": {"Cu": {"Vzz_1e21_V_per_m2": 0.74, "asymmetry": 0.0, "Vzz_axis": "along c", "isotope": "63Cu", "quadrupole_coupling_size_MHz": 3.95, "highest_NQR_line_MHz": 1.97}, "Zn": {"Vzz_1e21_V_per_m2": 0.61, "asymmetry": 0.0, "isotope": "67Zn", "quadrupole_coupling_size_MHz": 1.81, "highest_NQR_line_MHz": 0.544}, "Ga": {"Vzz_1e21_V_per_m2": -0.32, "asymmetry": 0.0, "isotope": "69Ga", "quadrupole_coupling_size_MHz": 1.31, "highest_NQR_line_MHz": 0.654}, "S": {"Vzz_1e21_V_per_m2": 5.33, "asymmetry": 0.16, "isotope": "33S", "quadrupole_coupling_size_MHz": 8.94, "highest_NQR_line_MHz": 4.49}}}, "ground_state": {"method": "r²SCAN", "program": "dft", "energy_above_hull_meV_per_atom": 17, "magnetic_order": "none"}, "notes_on_the_results": {"notes": ["By Löwdin's projections, Cu's d orbitals hold 9.68 electrons, and dxy + dx²−y² − (dxz + dyz)/2 − dz² is +0.04, with z along the axis of Vzz. These counts move charge from anions to cations, so they compare only between sites with like neighbours, and to about 0.03 electron. A positive imbalance makes Vzz more positive, but uneven p orbitals, which aren't counted, often outweigh it.", "At Zn, Ga and S, a coarser mesh of k-points may change the gradient by up to a quarter, or by 0.04 × 10²¹ V/m² where it is small."]}, "run_times": {"this_property": ["r²SCAN single point with electric field gradients (8 atoms, 3,200 k-points): 16 s on 16 vCPUs (AMD EPYC).", "r²SCAN single point with electric field gradients (8 atoms, 1,600 k-points): 27 s on 4 vCPUs (AMD EPYC).", "r²SCAN single point (8 atoms, 600 k-points): 22 s on 4 vCPUs (AMD EPYC).", "Together these used 7.5 vCPU-minutes."]}}